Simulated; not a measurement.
{"formula": "Ti5NbSb2", "space_group": "P-4m2", "property": "surface energy and work function", "of": {"face": "(0 0 1)", "terminations": ["Ti, with Sb at 1.27 Å beneath it as cut", "Sb, with 2 Ti at 0.08 Å beneath it as cut"]}, "method": {"name": "r²SCAN on a slab", "program": "dft", "known_error": "In our r²SCAN tests on four faces of Fe and Ni, work functions were 0.25 to 1.0 eV too low, and Fe's mean surface energy matched measurement; other magnets' are untested."}, "notes": ["The slab was started in the crystal's magnetic order, and no other was tried at the face.", "The surface stress is rough: in our test on one face of a metal, it went from 0.8 to 1.9 N/m with the mesh and the thickness.", "The moments are sizes, for each element's outermost atoms, however deep those lie. Each is within a sphere whose radius is about 0.4 of its atom's shortest bond, so a change in that bond at the face changes the value by that alone.", "The cut breaks 29.1 Ti–Ti (3.22 to 3.29 Å), 21.8 Ti–Sb (2.91 to 2.93 Å) and 3.6 Ti–Nb (2.61 Å) bonds per nm², for the two new faces together.", "The slab's two sides differ, so its energy and stress are their means, and any pair of numbers is in the order of the terminations.", "The slab is bare and stoichiometric. A learned potential (PET-OMat) chose its cut and starting positions, from which r²SCAN relaxed it, with its middle held. A reconstruction may have been missed, and no other thickness was tried.", "The values leave out spin–orbit coupling.", "The remaining notes are on the crystal's structure and ground state.", "r²SCAN can give a metal moments that are too large, or that the real one lacks, and can choose the wrong order."], "caution": "Some of these results are doubtful; see the notes after them.", "values": {"mean_surface_energy_J_per_m2": 1.66, "work_function_eV": [3.07, 3.77], "mean_tensile_surface_stress_averaged_over_directions_N_per_m": 1.8, "outer_atoms_move_out_from_slab_middle_A": [{"Ti": -0.14}, {"Sb": 0.07}], "moment_within_spheres_of_topmost_atoms_μB": [{"Ti": 1.06}, {"Ti": 0.53}], "their_moment_within_spheres_in_the_crystal_μB": [{"Ti": 0.54}, {"Ti": 0.65}]}, "structure": {"cell": {"a": 5.242, "c": 5.225}, "sites": [["Ti", "1a", 0, 0, 0], ["Ti", "4k", 0.2476, 0.5, 0.2591], ["Nb", "1d", 0, 0, 0.5], ["Sb", "2g", 0, 0.5, 0.7568]], "relaxed_in": "r²SCAN", "starting_structure": "a calculated one from the Open Quantum Materials Database", "slab": {"atoms": 16, "thickness_A": 10.4, "surface_cell": {"a": 5.24, "b": 5.24, "gamma": 90.0}}}, "ground_state": {"method": "r²SCAN", "program": "dft", "energy_above_hull_meV_per_atom": 0, "magnetic_order": "ferromagnetic"}, "notes_on_the_results": {"notes": ["Another cut of this face, which the learned potential puts about as low or lower, wasn't calculated to the end or failed a check."]}, "run_times": {"this_property": ["The learned potential PET-OMat, first guess at the structure, which DFT may not use (8 atoms): 10 s on 4 vCPUs (AMD EPYC).", "The learned potential PET-OMat, screening and relaxations of candidate slabs, 3 runs (at most 96 atoms): from 41 s (1 face) to 3.2 min (12 faces) on 16 vCPUs (AMD EPYC), summing to 4.7 min.", "r²SCAN relaxation in a fixed cell, 7 runs (spin-polarised, cell with vacuum): from 95 s (16 atoms, 49 k-points, 5 steps) to 12 min (48 atoms, 21 k-points, 5 steps) on 16 vCPUs, summing to 33 min.", "r²SCAN single point, 13 runs (spin-polarised): from 36 s (8 atoms, 1,573 k-points) to 9.1 min (32 atoms, 64 k-points, cell with vacuum) on 16 vCPUs, summing to 43 min.", "Together these used 22 vCPU-hours.", "These runs were for 7 cuts of its faces together."]}}